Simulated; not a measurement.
{"formula": "PbFeO(BO3)", "space_group": "Pnma", "property": "the elastic constants, and the bulk, shear and Young's moduli", "method": {"name": "small strains, starting from the crystal as relaxed in r²SCAN+rVV10", "program": "our DFT code", "run_in": "r²SCAN+rVV10", "as_run": ["Our DFT code strained the relaxed crystal, in r²SCAN+rVV10."], "by_quantity": ["bulk modulus: r²SCAN+rVV10, Hill's mean"], "in_general": "The cell is strained slightly along each independent direction, its atoms are relaxed, and the elastic constants are read from the stresses, in the ground state's own method and magnetic order. The moduli are Hill's means for a dense polycrystal at 0 K. They say how a perfect crystal gives at first, and nothing of when it yields or breaks. Our DFT code, VASP or ABINIT gives the forces and stresses, and our own scripts fit the constants to them. Outside our DFT code they also relax the atoms, and they correct VASP's stress for its cutoff."}, "notes": ["Our DFT code strained the relaxed crystal, in r²SCAN+rVV10."], "caution": "Some of these results are doubtful; see the notes after them.", "values": {"bulk_modulus_in_GPa": 76, "shear_modulus_in_GPa": 37, "Young's_modulus_in_GPa": 96}, "structure": {"cell": {"a": 6.854, "b": 5.945, "c": 8.462}, "sites": [["Pb", "4c", 0.0495, 0.25, 0.3548], ["Fe", "4a", 0, 0, 0], ["B", "4c", 0.2808, 0.25, 0.7663], ["O", "4c", 0.189, 0.25, 0.9112], ["O", "4c", 0.3918, 0.25, 0.3883], ["O", "8d", 0.1711, 0.5486, 0.1947]], "relaxed_in": "r²SCAN+rVV10", "starting_structure": "a measured one from the Crystallography Open Database"}, "notes_on_the_results": {"notes": ["Elastic constants in GPa (atoms relaxed under strains of about 1%, x along a and y in the plane of a and b): C₁₁ = 70.7, C₁₂ = 41.3, C₁₃ = 80.2, C₂₂ = 198, C₂₃ = 85.0, C₃₃ = 136, C₄₄ = 73.5, C₅₅ = 61.5, C₆₆ = 44.0.", "A polycrystal, by Hill's mean: bulk modulus 75.7 GPa, shear modulus 37.1 GPa, Young's modulus 95.7 GPa, Poisson's ratio 0.29. The crystal is so anisotropic that the mean is only a rough guide, since Reuss's and Voigt's bounds put the bulk modulus between 60.5 and 90.9 GPa and the shear modulus between 25.2 and 49.0 GPa."]}, "run_times": {"this_calculation": ["Our DFT code, r²SCAN+rVV10 relaxation in a fixed cell for the elastic constants, 3 runs (28 atoms, 72 k-points, spin-polarised, 5 steps): 5 s each on one H100 GPU, summing to 16 s.", "Our DFT code, r²SCAN+rVV10 relaxation in a fixed cell for the elastic constants, 4 runs (28 atoms, 72 k-points, spin-polarised): from 26 s (1 step) to 76 s (5 steps) on 16 vCPUs (AMD EPYC), summing to 3.4 min.", "Together these used 54 vCPU-minutes and 16 s of an H100."]}}